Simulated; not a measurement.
{"formula": "CuGaS2", "space_group": "I-42d", "property": "the gap in a hybrid whose exact exchange follows the crystal's screening at every distance", "method": {"name": "a range-separated dielectric-dependent hybrid, starting from the crystal as relaxed in r²SCAN", "program": "dft", "run_in": "DD-RSH-CAM with spin–orbit coupling", "in_general": "DD-RSH-CAM (Chen et al., 2018, Phys. Rev. Materials 2, 073803) has full exact exchange at short range, and at long range a share 1/ε∞, by r²SCAN. Elements beyond Ni bring spin–orbit coupling, except beside some lanthanides. Zero-point motion is omitted. On 37 semiconductors without O or Cu, at measured cells, its mean error was 0.16 eV, and plain HSE06's 0.22. Many oxides' gaps are 0.5 to 1 eV too wide. The DFT code gives the permittivity, the screening and the levels. Our own scripts fit the range, and find the band edges, taking levels between the k-mesh's points from a like hybrid of shorter range.", "caveats": ["In our tests DD-RSH-CAM gives Cu₂O its measured gap, but makes those of CuCl, CuBr and CuI 0.5 to 0.8 eV too wide."]}, "notes": ["The DFT code calculated the crystal as relaxed in r²SCAN, with no atom moved, and made its orbitals self-consistent in the dielectric-dependent hybrid DD-RSH-CAM. Here its share of exact exchange falls from 100% at short range to 13.5% at long range, and the rest is PBE's. The share is half way down when two electrons are 0.37 Å apart.", "In our tests DD-RSH-CAM gives Cu₂O its measured gap, but makes those of CuCl, CuBr and CuI 0.5 to 0.8 eV too wide."], "values": {"band_gap_by_DD-RSH-CAM_in_eV": 2.76, "excess_of_the_least_direct_gap_over_the_band_gap_by_DD-RSH-CAM_in_eV": 0, "electronic_permittivity_by_r²SCAN": 7.43, "inverse_range_of_the_screening_in_Å⁻¹": 1.29}, "structure": {"cell": {"a": 5.319, "c": 10.513}, "sites": [["Cu", "4a", 0, 0, 0], ["Ga", "4b", 0, 0, 0.5], ["S", "8d", 0.2501, 0.25, 0.125]], "relaxed_in": "r²SCAN", "starting_structure": "a measured one from the Crystallography Open Database"}, "notes_on_the_results": {"notes": ["The share at long range is the inverse of the electronic permittivity, which by perturbation theory in r²SCAN is 7.43, the mean of the principal values 7.41, 7.45 and 7.45.", "The inverse range, μ = 1.29 Å⁻¹, is fitted to the screening, as calculated at 630 wavevectors in the random-phase approximation on r²SCAN's bands.", "Band gap in DD-RSH-CAM, with spin–orbit coupling: 2.76 eV, direct, at Γ. Without the coupling the band gap is 2.77 eV."]}, "run_times": {"this_calculation": ["r²SCAN DFPT permittivity and Born charges with their ground state (8 atoms, 147 k-points, 960-point k-mesh for the field's response in a reduced basis): 4.2 min on 16 vCPUs (Intel Xeon).", "RPA@r²SCAN dielectric matrix at one q-point with its ground state (8 atoms, 4 k-points, 1,335 empty bands, 150 eV screening cutoff): 13 s on 16 vCPUs (AMD EPYC).", "DD-RSH-CAM single point (8 atoms, 5×5×5 k-mesh): 90 s on 16 vCPUs (Intel Xeon).", "DD-RSH-CAM's screened stand-in single point with band energies (8 atoms, 5×5×5 k-mesh, bands at 2 k-points): 58 s on 16 vCPUs (Intel Xeon).", "r²SCAN+SOC single point with band energies (8 atoms, 36 k-points, with a search for the band edges over many further k-points): 54 s on 16 vCPUs (Intel Xeon).", "DD-RSH-CAM+SOC single point (8 atoms, 5×5×5 k-mesh): 4.8 min on 16 vCPUs (Intel Xeon).", "Together these used 3.4 vCPU-hours."]}}